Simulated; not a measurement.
{"formula": "Li2O", "space_group": "Fm-3m", "property": "the elastic constants, and the bulk, shear and Young's moduli", "method": {"name": "small strains, starting from the crystal as relaxed in PBE", "program": "our DFT code", "run_in": "PBE", "as_run": ["Our DFT code strained the relaxed crystal, in PBE."], "in_general": "The cell is strained slightly along each independent direction, its atoms are relaxed, and the elastic constants are read from the stresses, in the ground state's own method and magnetic order. The moduli are Hill's means for a dense polycrystal at 0 K. They say how a perfect crystal gives at first, and nothing of when it yields or breaks. Our DFT code, VASP or ABINIT gives the forces and stresses, and our own scripts fit the constants to them. Outside our DFT code they also relax the atoms, and they correct VASP's stress for its cutoff."}, "notes": ["Our DFT code strained the relaxed crystal, in PBE."], "structure": {"cell": {"a": 4.626}, "sites": [["Li", "8c", 0.25, 0.25, 0.25], ["O", "4a", 0, 0, 0]], "relaxed_in": "PBE", "starting_structure": "a measured one from the Crystallography Open Database"}, "values": {"bulk_modulus_in_GPa": 79, "shear_modulus_in_GPa": 68, "Young's_modulus_in_GPa": 159}, "notes_on_the_results": {"notes": ["Elastic constants in GPa (atoms relaxed under strains of about 1%): C₁₁ = 203, C₁₂ = 17.9, C₄₄ = 55.2.", "A polycrystal, by Hill's mean: bulk modulus 79.5 GPa, shear modulus 67.9 GPa, Young's modulus 159 GPa, Poisson's ratio 0.17."]}, "run_times": {"this_calculation": ["Our DFT code, PBE relaxation in a fixed cell for the elastic constants, 2 runs (3 atoms, 9×9×9 k-mesh): 5 s (1 step) and 5 s (2 steps) on 4 vCPUs (Intel Xeon)."]}}